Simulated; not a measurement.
{"formula": "La3Se2S", "space_group": "Immm", "property": "plasma frequency and Fermi velocity", "method": {"name": "r²SCAN+rVV10", "program": "The DFT code and BoltzTraP2 26.3.1", "known_error": "In our tests on 28 metals, its plasma frequencies missed the measured ones by 13% in the median and were mostly too high, most of all in the magnets Fe and FeSn, at 1.7 and 2.6 times the measured."}, "notes": ["BoltzTraP2 interpolated the bands from 210 irreducible k-points. The sums over the Fermi surface are at 300 K, without spin–orbit coupling. The plasma frequency is Drude's, unscreened. All electrons are taken to have one mean free path λ, which isn't calculated. Correlations that make electrons heavier are left out."], "caution": "The crystal's structure or ground state is in some doubt; see the notes after the results.", "values": {"plasma_frequency_eV": 4.95, "rms_fermi_velocity_1e5_m_per_s": 6.55, "resistivity_times_mean_free_path_1e-16_ohm_m2": 14.1, "lowest_plasma_frequency_eV": 4.36, "highest_plasma_frequency_eV": 5.52, "resistivity_times_mean_free_path_along_best_axis_1e-16_ohm_m2": 12.1, "resistivity_times_mean_free_path_along_worst_axis_1e-16_ohm_m2": 16.8}, "structure": {"cell": {"a": 4.242, "b": 6.013, "c": 12.767}, "sites": [["La", "2a", 0, 0, 0], ["La", "4i", 0, 0, 0.3418], ["Se", "4j", 0.5, 0, 0.1697], ["S", "2d", 0.5, 0, 0.5]], "relaxed_in": "r²SCAN+rVV10", "starting_structure": "a calculated one from the Alexandria database"}, "ground_state": {"method": "r²SCAN+rVV10", "program": "dft", "energy_above_hull_meV_per_atom": 9, "magnetic_order": "none"}, "notes_on_the_results": {"notes": ["The plasma frequency is 5.52 eV along b, 4.90 along a and 4.36 along c, with a root mean square of 4.95. On their own k-mesh, these sums have 0.59 states per eV and atom at the Fermi level.", "The resistivity times λ is 12.1 × 10⁻¹⁶ Ω m² along b, 14.0 along a and 16.8 along c, with a harmonic mean of 14.1.", "The remaining notes are on the crystal's structure and ground state.", "Another structure of this formula, one from OQMD in space group P-3m1, lies 6 meV per atom below the crystal."]}, "run_times": {"this_property": ["r²SCAN+rVV10 single point with band energies (6 atoms, 243 k-points, bands at 93 k-points): 17 s on 4 vCPUs (AMD EPYC).", "r²SCAN+rVV10 single point with band energies, 2 runs (6 atoms, 243 k-points): 8 s (bands at 210 k-points) and 11 s (bands at 320 k-points) on 16 vCPUs (AMD EPYC).", "BoltzTraP2, band interpolation and Boltzmann transport, 2 runs (6 atoms, 5 bands): 5 s (93 irreducible k-points) and 5 s (210 irreducible k-points) on 4 vCPUs (AMD EPYC).", "Together these used 6.9 vCPU-minutes."]}}